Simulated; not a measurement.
{"material": "amorphous SiO₂/largely crystalline HfO₂ with an oxide layer of 75% Ag and 25% B", "family": "dipole layers between amorphous silica and largely crystalline hafnia", "design": {"dopant": "B", "codopant": "Ag", "share": 75}, "added_cations_1e14_per_cm2": {"Ag": 5.44, "B": 1.81}, "method": "Learned potentials made this structure. NEP89 quenched the two films, and PET-MAD relaxed them, and then, with every mass set to 25 u, melted the middle of the stack at 5000 K, held it at 3200 K for 4.5 ps, cooled it to 1400 K in 9 ps and then to 100 K, and relaxed it. r²SCAN at 500 eV (PAW, Γ point, dipole correction) then relaxed it for up to 12 steps, towards 0.12 eV/Å. Atoms tagged 0 stayed where the potentials put them, and those tagged 2 moved as one body. The undoped stacks' and crystalline oxides' values were calculated beforehand in the DFT code, with the same PAW files. A threshold shift is the vacuum step of a blank, which is the same stack with a layer of HfO₂, less this stack's.", "check_against_measurements": "This method missed its check: for six elements, differences between mean shifts were 0.32 V off, where 0.25 was allowed and predicting no change gives 0.44. That supports a large change's direction, and not its size. The other quantities are unchecked. No measured shift was compared for Ag. No measured shift was compared for B.", "limits": "There is no silicon channel, gate metal or fixed charge, and the layer was put at the interface by hand. The potentials have no explicit long-range electrostatics. PET-MAD's energies favour large dipoles more than r²SCAN's do, so it probably exaggerates differences between layers. The slab's free faces can set its gap. The melt's height is fixed by an assumed volume for each oxide, which the added thickness mostly repeats.", "note": "This is one small glass. Its step scatters from glass to glass by 0.6 to 1.2 V, depending on the layer, so only the mean of many is a prediction. A state's shares are as the DFT code divides it among the atoms, and another division would give other shares.", "zero_of_the_shifts": "The blank only adds HfO₂ to HfO₂, which should shift nothing, yet its vacuum step lies 0.26 ± 0.05 V from that of the stack with no layer, for an unknown cause. So the zero of these shifts is unsure by about that much, and those from the blank were mostly more negative than the measured ones.", "threshold_shift_of_all_cells_V": {"mean": -0.777, "standard_error": 0.094, "cells": 124, "mean_from_the_stack_with_no_layer": -0.51}, "r2SCAN": {"vacuum_step_hafnia_less_silica_eV": 0.028, "slab_gap_eV": 2.934, "highest_filled_state_shares": {"O": 0.48, "Si": 0.01, "Hf": 0.02, "Ag": 0.49, "B": 0.0}, "lowest_empty_state_shares": {"O": 0.44, "Si": 0.03, "Hf": 0.05, "Ag": 0.47, "B": 0.0}, "threshold_shift_V": -0.482, "largest_force_left_eV_per_angstrom": 0.083, "dopants": {"Ag": {"effective_coordination_number": 2.79, "oxygen_bond_angstrom": 2.245, "share_of_its_oxygens_on_Si": 0.46, "share_of_its_oxygens_on_Hf": 0.54}, "B": {"effective_coordination_number": 2.97, "oxygen_bond_angstrom": 1.384, "share_of_its_oxygens_on_Si": 0.0, "share_of_its_oxygens_on_Hf": 1.0}}, "Si_O_Si_bridges": 46, "oxygens_on_one_Si": 4, "O_O_bonds": 0}, "structure_from_the_learned_potentials": {"cell_angstrom": [10.5, 10.5, 29.0], "elements": "O O Si Si Si O O O Si O O Si O O Si O Si O Si Si O O O O O Si O Si O O O O Si O Si Si O O Si O O O O Si O O O O O O Si O O Si O O O O O O Si O Si O Si Si O O O Si Si O O O O O O O Hf O O Hf O Hf O Hf Hf O Hf O Hf Hf O O Hf O O O Hf O O O O O O Hf O O Hf O O Hf O O Hf O Hf O Hf O Hf Hf Hf O Hf O Hf O O O Hf O O O O O O O O O Hf O O Hf Ag Ag Ag O O O O O B Ag Ag B Ag O", "tags": "11100011100110011011101000011110000000100010011110101111001111101011100022111121112122111221121122212221122111211111211112212211121212112211111211111111111111", "positions_angstrom": [[4.391, 9.42, 10.857], [9.648, 0.541, 10.822], [0.677, 6.107, 11.242], [5.177, 0.056, 7.016], [10.236, 8.836, 7.402], [8.065, 0.122, 8.715], [2.894, 3.183, 12.651], [1.737, 0.13, 10.688], [6.219, 0.844, 12.651], [1.141, 4.42, 7.796], [4.697, 5.555, 5.836], [1.541, 3.131, 11.819], [7.069, 9.197, 17.162], [2.021, 5.082, 5.431], [1.091, 3.98, 6.229], [1.567, 7.144, 12.104], [4.235, 9.13, 12.46], [6.965, 6.523, 6.979], [9.015, 9.949, 9.819], [4.871, 4.816, 9.668], [1.135, 6.217, 9.689], [5.476, 10.496, 8.579], [8.014, 6.731, 9.372], [4.266, 1.364, 6.617], [8.49, 2.088, 6.986], [3.159, 6.142, 5.961], [2.283, 10.496, 5.646], [5.044, 0.223, 10.103], [0.76, 4.571, 11.809], [1.649, 2.673, 10.254], [5.087, 6.243, 10.452], [9.384, 10.019, 6.606], [2.674, 8.983, 6.159], [4.204, 9.258, 6.737], [2.622, 1.268, 6.629], [8.585, 3.684, 6.643], [8.774, 4.814, 7.823], [2.877, 6.382, 7.548], [2.365, 1.312, 9.756], [6.706, 0.15, 6.41], [2.934, 7.616, 5.277], [1.292, 8.655, 6.991], [0.352, 9.565, 12.699], [8.154, 0.487, 7.137], [1.854, 2.555, 6.051], [8.289, 8.871, 10.768], [3.261, 4.69, 9.45], [5.007, 10.372, 13.2], [5.596, 3.716, 10.638], [9.471, 7.399, 7.209], [6.205, 3.76, 12.169], [7.084, 4.106, 6.052], [7.168, 6.866, 11.921], [0.487, 0.342, 11.698], [6.287, 0.7, 11.03], [4.833, 7.66, 12.747], [10.009, 3.853, 5.796], [5.543, 4.683, 8.199], [2.786, 9.16, 13.156], [9.662, 6.617, 11.413], [8.297, 7.259, 10.858], [5.448, 5.09, 12.826], [1.375, 8.35, 13.193], [2.164, 1.002, 8.189], [5.606, 6.48, 11.977], [2.068, 5.464, 8.612], [0.677, 1.808, 12.464], [3.934, 1.398, 10.086], [7.779, 3.848, 12.332], [8.352, 6.4, 7.842], [6.032, 5.204, 6.726], [10.206, 9.215, 8.983], [9.324, 3.377, 22.078], [1.818, 10.237, 21.459], [7.002, 1.052, 19.085], [9.581, 1.736, 20.062], [9.772, 7.101, 17.128], [7.022, 2.893, 17.189], [3.26, 8.638, 21.908], [1.335, 4.173, 17.753], [10.209, 5.249, 20.126], [0.796, 6.313, 16.058], [9.902, 8.721, 23.722], [5.849, 3.762, 20.998], [1.848, 1.642, 23.384], [3.029, 1.601, 21.721], [8.728, 8.405, 18.302], [7.359, 6.851, 21.248], [8.698, 1.663, 18.035], [4.077, 3.419, 21.874], [8.635, 1.458, 21.873], [0.536, 0.142, 19.619], [1.819, 6.935, 17.877], [6.759, 4.794, 22.618], [5.985, 0.095, 20.745], [0.417, 1.811, 18.137], [9.714, 7.071, 21.837], [7.161, 7.784, 23.649], [5.886, 6.658, 22.697], [3.043, 9.371, 16.263], [9.829, 10.212, 21.583], [1.453, 3.593, 21.584], [1.929, 8.689, 23.538], [6.701, 2.044, 21.541], [5.719, 2.391, 12.999], [0.575, 6.964, 23.298], [1.672, 6.853, 21.599], [1.829, 1.749, 20.072], [5.935, 7.355, 19.703], [2.461, 5.091, 19.8], [1.841, 5.068, 23.607], [5.268, 2.088, 18.114], [7.478, 8.924, 19.964], [7.574, 0.45, 13.372], [0.716, 2.705, 16.394], [9.273, 3.673, 18.229], [8.668, 5.281, 21.839], [0.145, 4.523, 15.349], [0.618, 3.421, 19.565], [5.34, 0.372, 17.016], [0.929, 6.773, 19.735], [2.972, 5.214, 21.899], [0.46, 3.426, 23.278], [4.992, 5.802, 20.887], [8.331, 8.58, 22.244], [9.844, 1.461, 23.566], [3.289, 8.357, 18.011], [3.834, 3.15, 17.232], [1.919, 1.024, 16.05], [7.328, 10.374, 22.242], [3.318, 4.972, 17.857], [9.865, 5.252, 23.619], [1.94, 10.117, 18.108], [5.345, 8.429, 21.46], [10.441, 8.48, 19.538], [2.884, 8.238, 19.969], [3.89, 6.804, 22.959], [4.256, 0.062, 22.146], [5.203, 9.209, 18.707], [7.399, 6.624, 18.454], [7.536, 4.611, 18.338], [4.614, 1.541, 19.969], [7.699, 4.346, 20.246], [0.636, 10.311, 23.172], [7.402, 10.043, 15.245], [7.054, 2.772, 14.998], [3.089, 4.503, 14.291], [2.797, 5.646, 16.012], [0.915, 7.662, 14.574], [9.431, 1.9, 16.075], [4.531, 6.701, 18.196], [5.573, 4.053, 18.954], [2.273, 10.389, 16.759], [9.158, 4.374, 13.809], [9.426, 1.582, 13.91], [5.922, 9.804, 17.613], [3.17, 1.55, 14.253], [9.446, 10.274, 18.139]]}, "structure_after_r2SCAN": {"cell_angstrom": [10.5, 10.5, 29.0], "elements": "O O Si Si Si O O O Si O O Si O O Si O Si O Si Si O O O O O Si O Si O O O O Si O Si Si O O Si O O O O Si O O O O O O Si O O Si O O O O O O Si O Si O Si Si O O O Si Si O O O O O O O Hf O O Hf O Hf O Hf Hf O Hf O Hf Hf O O Hf O O O Hf O O O O O O Hf O O Hf O O Hf O O Hf O Hf O Hf O Hf Hf Hf O Hf O Hf O O O Hf O O O O O O O O O Hf O O Hf Ag Ag Ag O O O O O B Ag Ag B Ag O", "tags": "11100011100110011011101000011110000000100010011110101111001111101011100022111121112122111221121122212221122111211111211112212211121212112211111211111111111111", "positions_angstrom": [[4.405, 9.484, 10.84], [9.649, 0.652, 10.734], [0.688, 6.213, 11.239], [5.177, 0.056, 7.016], [10.236, 8.836, 7.402], [8.065, 0.122, 8.715], [2.838, 3.347, 12.768], [1.735, 0.244, 10.682], [6.32, 0.885, 12.574], [1.141, 4.42, 7.796], [4.697, 5.555, 5.836], [1.558, 3.246, 11.838], [7.041, 10.041, 17.082], [2.021, 5.082, 5.431], [1.091, 3.98, 6.229], [1.516, 7.284, 12.123], [4.279, 9.19, 12.441], [6.965, 6.523, 6.979], [9.034, 9.987, 9.814], [4.858, 4.835, 9.654], [1.169, 6.272, 9.684], [5.476, 10.496, 8.579], [8.003, 6.765, 9.36], [4.266, 1.364, 6.617], [8.49, 2.088, 6.986], [3.159, 6.142, 5.961], [2.283, 10.496, 5.646], [5.05, 0.281, 10.085], [0.773, 4.682, 11.788], [1.716, 2.774, 10.27], [5.079, 6.264, 10.427], [9.384, 10.019, 6.606], [2.674, 8.983, 6.159], [4.204, 9.258, 6.737], [2.622, 1.268, 6.629], [8.585, 3.684, 6.643], [8.774, 4.814, 7.823], [2.877, 6.382, 7.548], [2.383, 1.398, 9.746], [6.706, 0.15, 6.41], [2.934, 7.616, 5.277], [1.292, 8.655, 6.991], [0.335, 9.731, 12.627], [8.154, 0.487, 7.137], [1.854, 2.555, 6.051], [8.305, 8.923, 10.774], [3.258, 4.698, 9.435], [5.177, 10.353, 13.165], [5.555, 3.725, 10.615], [9.471, 7.399, 7.209], [6.188, 3.791, 12.122], [7.084, 4.106, 6.052], [7.149, 6.922, 11.899], [0.464, 0.507, 11.652], [6.317, 0.77, 10.956], [4.795, 7.684, 12.71], [10.009, 3.853, 5.796], [5.543, 4.683, 8.199], [2.82, 9.3, 13.095], [9.651, 6.667, 11.386], [8.287, 7.313, 10.841], [5.451, 5.12, 12.799], [1.37, 8.564, 13.142], [2.164, 1.002, 8.189], [5.59, 6.512, 11.953], [2.068, 5.464, 8.612], [0.625, 1.961, 12.416], [3.956, 1.466, 10.051], [7.764, 3.906, 12.236], [8.352, 6.4, 7.842], [6.032, 5.204, 6.726], [10.206, 9.215, 8.983], [9.21, 4.292, 21.895], [1.705, 11.152, 21.276], [6.899, 1.915, 18.932], [9.486, 2.65, 19.896], [9.837, 7.735, 17.34], [6.918, 3.774, 17.039], [3.147, 9.553, 21.725], [1.191, 5.097, 17.564], [10.119, 6.145, 19.984], [0.736, 6.837, 16.113], [9.789, 9.636, 23.54], [5.735, 4.682, 20.824], [1.735, 2.557, 23.201], [2.916, 2.516, 21.538], [8.692, 9.255, 18.26], [7.241, 7.759, 21.072], [8.596, 2.533, 17.894], [3.964, 4.334, 21.691], [8.522, 2.373, 21.69], [0.453, 1.037, 19.456], [1.896, 7.74, 17.683], [6.646, 5.708, 22.435], [5.856, 1.008, 20.603], [0.324, 2.686, 17.982], [9.601, 7.986, 21.654], [7.048, 8.699, 23.466], [5.772, 7.572, 22.514], [3.019, 10.282, 16.081], [9.716, 11.127, 21.4], [1.34, 4.508, 21.401], [1.816, 9.604, 23.355], [6.586, 2.967, 21.37], [5.742, 2.406, 12.951], [0.462, 7.879, 23.115], [1.559, 7.768, 21.416], [1.734, 2.661, 19.888], [5.836, 8.255, 19.532], [2.369, 5.977, 19.619], [1.728, 5.983, 23.424], [5.169, 2.963, 17.956], [7.442, 9.799, 19.818], [7.754, 0.567, 13.16], [0.655, 3.489, 16.234], [9.155, 4.547, 18.084], [8.555, 6.196, 21.656], [0.01, 5.194, 15.168], [0.484, 4.316, 19.404], [5.361, 1.263, 16.793], [0.845, 7.64, 19.488], [2.859, 6.129, 21.716], [0.347, 4.341, 23.095], [4.883, 6.714, 20.697], [8.218, 9.495, 22.061], [9.731, 2.376, 23.383], [3.251, 9.233, 17.832], [3.639, 3.899, 17.137], [1.766, 1.814, 15.843], [7.215, 11.289, 22.059], [3.316, 5.805, 17.753], [9.752, 6.166, 23.436], [1.825, 10.944, 17.92], [5.232, 9.344, 21.278], [10.415, 9.394, 19.439], [2.836, 9.134, 19.775], [3.777, 7.719, 22.776], [4.143, 0.976, 21.963], [5.14, 10.136, 18.534], [7.306, 7.522, 18.301], [7.444, 5.518, 18.149], [4.512, 2.459, 19.806], [7.564, 5.268, 20.05], [0.523, 11.226, 22.989], [7.557, 10.555, 15.149], [6.998, 3.191, 14.91], [2.964, 4.8, 14.32], [2.766, 6.251, 15.849], [0.86, 8.087, 14.571], [9.332, 2.704, 15.939], [4.503, 7.585, 17.999], [5.414, 4.966, 18.734], [2.157, 11.229, 16.587], [9.061, 4.795, 13.646], [9.328, 2.014, 13.865], [5.898, 10.702, 17.455], [3.604, 1.718, 14.352], [9.355, 11.139, 18.019]]}, "run_times": ["melt and quench of 2 cells with the learned potential PET-MAD, 64 runs (158 atoms): 3,214 to 6,331 s each on 4 vCPUs (AMD EPYC, Intel Xeon).", "r²SCAN relaxation, 126 runs (158 atoms): 135 to 856 s each on 16 vCPUs (AMD EPYC, Intel Xeon).", "HSE06 single point, 4 runs (158 atoms): 378 to 540 s each on 16 vCPUs (AMD EPYC)."]}